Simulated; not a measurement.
{"formula": "Fe2Rh3Pd3", "space_group": "Pmmm", "property": "magnetocrystalline anisotropy and orbital moments", "method": {"name": "r²SCAN with spin–orbit coupling, in the projected form, by second variation, summed by tetrahedra", "program": "dft", "known_error": "On 20 ferromagnetic metals in our tests, given their measured structures and orders, it had the measured easy direction for 16 and the anisotropy constant within a factor of two for 10, but another order can reverse its sign. r²SCAN has no unique form for spins that can tilt. On 60 random magnets with small cells, in the DFT code but with smearing, older PAW data and coarser k-meshes, the spin–orbit part in its multicollinear form, which we trust less, differed from the projected form's by a median of 21%, and had the other sign for 6. In the projected form, second variation came within 10% of self-consistent runs for 56 of the 58 of those that had both."}, "notes": ["The anisotropy field is 2K/M, the magnetic hardness is √(K/μ₀M²), and the bound on the energy product is for a coercivity as large as that field.", "The anisotropy is for 0 K, and includes the dipolar energy. We haven't tested the orbital moments against measurements.", "An element's sites are numbered as they come in the structure.", "The remaining notes are on the crystal's structure and ground state.", "r²SCAN puts the magnetic metals Cr, Fe and Co too low in energy beside many of their compounds, so one that has been made can seem unstable, most of all where that element is among its competing phases.", "r²SCAN can give a metal moments that are too large, or that the real one lacks, and can choose the wrong order."], "caution": "The crystal's structure or ground state is in some doubt; see the notes after the results.", "values": {"anisotropy_constant_MJ_per_m3": 0.7, "anisotropy_energy_meV_per_magnetic_atom": 0.24, "easy_axis": "c", "hard_axis": "b", "direction_is_clear_of_the_k_point_error": true, "anisotropy_field_T": 1.7, "magnetic_hardness_parameter": 0.93, "bound_on_the_energy_product_kJ_per_m3": 203, "spin_magnetisation_T": 1.01, "orbital_moments_μB": {"spins along c": {"Fe": 0.056, "Rh1": 0.045, "Rh2": 0.046, "Rh3": 0.044, "Pd1": 0.023, "Pd2": 0.024}, "spins along a": {"Fe": 0.06, "Rh1": 0.049, "Rh2": 0.048, "Rh3": 0.05, "Pd1": 0.029, "Pd2": 0.019}}}, "structure": {"cell": {"a": 3.814, "b": 3.861, "c": 7.574}, "sites": [["Fe", "2q", 0, 0, 0.2465], ["Rh", "1b", 0.5, 0, 0], ["Rh", "1d", 0.5, 0, 0.5], ["Rh", "1e", 0, 0.5, 0], ["Pd", "1g", 0, 0.5, 0.5], ["Pd", "2t", 0.5, 0.5, 0.2497]], "relaxed_in": "r²SCAN", "starting_structure": "a calculated one from the Alexandria database"}, "ground_state": {"method": "r²SCAN", "program": "dft", "energy_above_hull_meV_per_atom": 59, "magnetic_order": "ferromagnetic"}, "notes_on_the_results": {"notes": ["Spin–orbit coupling is added to the collinear state by second variation. In r²SCAN the spin moments within atomic spheres are Fe 3.44, Rh1 0.74, Rh2 0.72, Rh3 0.77, Pd1 0.33, Pd2 0.32 μB. The magnetic atoms are taken to be those of Fe.", "The easiest direction is c. Spins along a cost 0.242 meV per magnetic atom more, and along b, the hardest, 0.499. The barrier between the first two is K = 0.70 MJ/m³, to within about 0.04 from the k-points and how they are summed.", "In meV per magnetic atom, the energy along a less that along c is made of +0.213 from spin–orbit coupling in second variation with smearing, +0.022 from removing the smearing and +0.008 from the dipolar fields between the atoms (without a sample's shape). Half the change in each element's spin–orbit energy is Fe −0.103, Rh +0.359, Pd −0.049. That splits what two elements cause together equally between them, and would add up to the first part if second order were exact.", "Orbital moments are means over a site's atoms, projected on orthogonalised (Löwdin) atomic orbitals, in second variation, and positive where parallel to the atom's spin.", "The dipolar part is summed over the spin density of the run without spin–orbit coupling. It leaves out each atom's field on itself, taking an atom to be all the points that lie nearest to it. With touching spheres as the atoms, it would be +0.007 meV per magnetic atom, in place of +0.008.", "In its projected form, r²SCAN sees the spin density only along the direction that is being tested, so a tilt of the spins away from that direction has no exchange field.", "The finest k-mesh has 13,230 points. The directions' energies are summed on it by tetrahedra, which have no smearing but converge more slowly with the k-mesh. The density, the spin and orbital moments and the elements' shares have a Gaussian smearing of 0.1 eV. The PAW data and the cutoff, of 561 eV, are the defaults of the DFT code.", "The remaining notes are on the crystal's structure and ground state.", "The ground state leaves out spin–orbit coupling, which is strong on Rh, and can change or remove the moments, and with them the order and any gap."]}, "run_times": {"this_property": ["r²SCAN single point (8 atoms, 490 k-points, spin-polarised): 22 s on 8 vCPUs (Intel Xeon).", "NumPy and SciPy, dipolar sum over the spin density: 3 s on 8 vCPUs (Intel Xeon).", "r²SCAN single point with force-theorem magnetic anisotropy, continued from the converged state, 2 runs (8 atoms, 490 k-points, spin-polarised): 4.1 min (3,920-point k-mesh for the non-self-consistent bands) and 9.6 min (13,230-point k-mesh for the non-self-consistent bands) on 8 vCPUs (Intel Xeon).", "Together these used 1.9 vCPU-hours."]}}